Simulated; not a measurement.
{"series": "Guests put into the same voids of amorphous Ti₃₅Al₁₅N₅₀, in which only the guest changes", "guest": "Nb", "host": "amorphous Ti₃₅Al₁₅N₅₀", "what": "One extra Nb atom, put in turn into each cell's roomiest void and the roomiest that lies 4.5 Å or more from that, and the lowest way that was found out of the place in which it comes to rest. That can be the site of a host atom, which it has pushed away. These are single hops, often uphill or with neighbours moving too, and not a path across the film.", "method": "Plane-wave PAW DFT in our DFT code, in neutral cells at the host's own lattice, with a Gaussian smearing of 0.1 eV and no vibrational terms. r²SCAN relaxed the atoms to about 0.025 eV/Å, and ran climbing-image elastic bands to 0.06, at the one k-point (¼, ¼, ¼) and without the program's default test that a top has only one unstable direction. Its energies are single points with a search for lower electronic states, on a shifted 2×2×2 mesh, with a smooth cutoff centred on 510 eV, and are extrapolated to no smearing. PBEsol and RPBE have the same structures, scaled to the host's volume in that functional, with no relaxation or search of their own, so a very low barrier can come out negative. They start from r²SCAN's state, or for a foreign guest from V to Ni afresh, with a moment on it.", "search": "The learned potential PET-MAD-S 1.6 let the guest fall, up to six times, to any lower state that it found within 2 Å or behind a barrier under 0.3 eV. It then pulled it in up to 16 directions until it rested in a well 2 Å or more away, and relaxed up to six of those paths. r²SCAN ran up to four of the lowest. From r²SCAN's start, another learned potential then made bands to up to 32 points around the guest, and r²SCAN ran up to three of the lowest. Where r²SCAN met a lower start, both searches proposed again from there, for up to six rounds in all. r²SCAN's lowest band from the last start that moves the guest 1.8 Å or more is given, with any that ends in a well preferred. In 2 of the voids a like guest's result pointed to a much lower path or site, so its path, or its whole structure with this guest in its place, was tried too, with more rounds from any lower start. ", "definitions": "The solution energy is the cell's with the guest, less the host's and that of an atom of the guest's element. Where the host relaxed to a lower state once the guest was taken out, that state is the reference (host_settled_by_eV). The barrier is the path's top over its start, and the top over the element is the sum of those two. Any settling of the glass along the path counts in its top and end. Where the guest's resting place includes the chief moves of a still lower state, which the same cell reached once a guest was taken out in another run, that one is the reference (host_settled_in_another_run_by_eV). An element's reference is its crystal, relaxed in each functional: body-centred cubic Nb. A rate is (kT/h) exp(−barrier/kT), with that prefactor assumed, for a guest that is already at the start. It ignores the hop back, and so is no rate of diffusion. Neighbours lie within 0.45 Å of the sum of the two covalent radii. Charges and volumes are Bader's, and are null where the program warned of unstable basins at or beside the guest, and for Be, whose charges proved erratic. Moments are Hirshfeld's, and in a host that is otherwise no magnet a small one on the cell alone may be an artefact. atoms_near lists those within 3.6 Å of the guest, by their x, y and z from it in Å. band is at the one k-point, and gives each image's distance of the guest from its start in Å, and its energy in eV. Of the other bands, an unfinished one was usually stopped as too high, so its top is no saddle, and one to no well ends under 0.05 eV below its top. band's_warnings are the program's own codes. estimated_change_at_a_relaxed_volume_eV comes from the pressures and the bulk modulus, and isn't included in any value.", "lab_check": "This missed its check. It rests on three loose measurements of Cu's activation energy, with a mark of 25% on average. The last probably includes the energy of solution, and our mean top over the element is 58% under it. We found no value that we could use for amorphous Ta–N, Ta–Si–N, Ti–Si–N, W–N or a carbide. In 32 scored cases in metallic glasses the same barrier was on average 53% off, and too low in all. So these single hops' barriers and rates shouldn't be taken for those of long-range diffusion. No solution energy was checked.", "known_errors": "Sites differ, so in nitrides and carbides a case's mean solution energy has a standard error of about 0.24 eV (34% of its typical size), and its mean barrier one of 0.23 eV (18%). In other hosts those are 0.16 eV (26%) and 0.18 eV (16%). A missed path leaves a barrier too high, and a missed site leaves a solution energy too high and usually its barrier too low. A settling of the glass that no run exposed counts as binding, and leaves a solution energy too low. The later rounds of the search lowered the first round's top by over 0.1 eV in 161 of 791 voids. In 5% of hops the motion across the top is chiefly the host's, so the barrier of the guest's own step may differ. In 15 cases, a search twice as hard from another seed moved 90 solution energies by a mean of 0.24 eV (31% of their mean size): 22 down and 14 up by over 0.1 eV, and at worst by 2.0. It moved 88 barriers by a mean of 0.29 eV (22% of their mean size): 22 down and 24 up by over 0.1 eV, and at worst by 2.5. It moved those 15 cases' mean barriers by a mean of 0.16 eV (12% of their mean size). Going from the one k-point to the mesh moved 1309 barriers of voids and vacancies by a mean of 0.05 eV (5% of their mean size), and a 3×3×3 mesh then moved 16 voids' barriers by a mean of 0.02 eV (1% of their mean size). VASP's r²SCAN, on the same structures, differed from 23 barriers by a mean of 0.005 eV (0.5% of their mean size). The test of a top's order left 13 voids' barriers unchanged, 12 of them in metallic glasses. Three more, in trial cells of nitrides, gave no comparison, as the repeat found a lower start. No larger cell was tried.", "the_host": {"cells": "3 periodic cells with no surface, chosen from four or five for a low energy and no strong Bragg peak, though so small a cell can be partly ordered or demixed. Learned potentials quenched them from the melt (NEP89, under 1 GPa, at about 400 K/ps; PET-MAD-S 1.6 at about 200 K/ps), with springs to keep hot anions from pairing. The learned PET-MAD-S 1.6 annealed each briefly and kept whichever of 430 or more local disturbances, swaps of unlike atoms among them, lowered it, and r²SCAN relaxed it to about zero stress. Such a glass can still settle further, and a deposited film can be more porous, less pure or crystalline.", "atoms_in_a_cell": {"Al": 18, "N": 60, "Ti": 42}, "in_r²SCAN_without_spin": {"density_g_cm3": 4.16, "one_cell's_rough_bulk_modulus_GPa": 170, "states_at_the_Fermi_level_per_eV_and_atom": 0.29, "mean_Bader_charges_e": {"Al": 2.34, "N": -1.94, "Ti": 1.77}}}, "over_the_voids": {"solution_energy_eV": {"count": 6, "mean": {"r²SCAN": 0.33, "PBEsol": -0.24, "RPBE": 0.44}, "r²SCAN's_range": [-1.07, 1.79], "r²SCAN's_standard_error": 0.43, "methods'_agreement_beyond_0.05_eV": {"on_each_member's_sign": {"agree": 4, "disagree": 1, "too_close_to_tell": 1}, "on_each_pair's_order": {"agree": 14, "disagree": 0, "too_close_to_tell": 1}}}, "barrier_eV": {"count": 5, "mean": {"r²SCAN": 2.48, "PBEsol": 2.32, "RPBE": 2.2}, "r²SCAN's_range": [1.4], "r²SCAN's_standard_error": 0.33, "methods'_agreement_beyond_0.05_eV": {"on_each_member's_sign": {"agree": 5, "disagree": 0}, "on_each_pair's_order": {"agree": 9, "disagree": 0, "too_close_to_tell": 1}}}, "top_over_the_element_eV": {"count": 5, "mean": {"r²SCAN": 2.81, "PBEsol": 2.08, "RPBE": 2.64}, "r²SCAN's_range": [1.91], "r²SCAN's_standard_error": 0.51, "methods'_agreement_beyond_0.05_eV": {"on_each_member's_sign": {"agree": 5, "disagree": 0}, "on_each_pair's_order": {"agree": 9, "disagree": 0, "too_close_to_tell": 1}}}}, "voids": [{"cell": 1, "no_barrier": "Its band didn't settle on a saddle.", "solution_energy_eV": {"r²SCAN": 0.31, "PBEsol": -0.2, "RPBE": 0.46}, "host_settled_in_another_run_by_eV": {"r²SCAN": 0.51}, "in_r²SCAN": {"start's_distance_from_the_void_Å": 0.4, "at_the_start": {"neighbours": {"Al": {"count": 1, "shortest_Å": 3.22, "mean_Å": 3.22}, "N": {"count": 5, "shortest_Å": 2.03, "mean_Å": 2.2}, "Ti": {"count": 5, "shortest_Å": 2.74, "mean_Å": 2.89}}, "charge_e": 1.82, "volume_Å³": 12.8, "moment_μB": 0.0}, "host_atoms_displaced_over_1_Å_at_the_start": {"Ti": 2}, "rise_in_the_cell's_pressure_on_insertion_GPa": 0.56, "estimated_change_at_a_relaxed_volume_eV": {"solution_energy": 0.03}}}, {"cell": 1, "solution_energy_eV": {"r²SCAN": -0.32, "PBEsol": -0.67, "RPBE": -0.2}, "barrier_eV": {"PBEsol": 1.77, "RPBE": 2.07}, "top_over_the_element_eV": {"r²SCAN": 1.91, "PBEsol": 1.1, "RPBE": 1.87}, "end_over_start_eV": {"r²SCAN": 1.48, "PBEsol": 1.17, "RPBE": 1.21}, "log10_of_the_hop's_rate_per_s": {"100 °C": {"r²SCAN": -17.2, "PBEsol": -11.0, "RPBE": -15.0, "spread": 6.2}, "400 °C": {"r²SCAN": -3.5, "PBEsol": -0.1, "RPBE": -2.3, "spread": 3.4}}, "in_r²SCAN": {"start's_distance_from_the_void_Å": 1.1, "at_the_start": {"neighbours": {"Al": {"count": 2, "shortest_Å": 2.56, "mean_Å": 2.86}, "N": {"count": 5, "shortest_Å": 2.06, "mean_Å": 2.22}, "Ti": {"count": 7, "shortest_Å": 2.62, "mean_Å": 3.17}}, "charge_e": 1.29, "volume_Å³": 15.4, "moment_μB": 0.0, "cell's_moment_μB": 0.2}, "host_atoms_displaced_over_1_Å_at_the_start": {}, "rise_in_the_cell's_pressure_on_insertion_GPa": 1.21, "estimated_change_at_a_relaxed_volume_eV": {"solution_energy": -0.07, "barrier": 0.07}, "at_the_top": {"neighbours": {"Al": {"count": 6, "shortest_Å": 2.65, "mean_Å": 2.85}, "N": {"count": 6, "shortest_Å": 2.02, "mean_Å": 2.21}, "Ti": {"count": 3, "shortest_Å": 2.96, "mean_Å": 3.07}}, "charge_e": 1.9, "volume_Å³": 11.5, "moment_μB": 0.1, "cell's_moment_μB": 1.3, "atoms_near": "N 1.94 -0.01 0.58; N 0.27 0.25 -2.01; N -0.21 1.85 1.05; N -0.72 -1.05 1.80; N -2.24 -0.06 -0.50; N -0.66 -2.16 -1.17; Al -1.49 -0.65 -2.09; Al -0.38 -2.53 0.73; Al 1.63 1.61 1.49; Al 0.10 2.13 -1.82; Ti -2.27 1.90 0.14; Al -2.63 -0.78 1.14; Ti 1.51 -1.17 2.37; Ti 2.85 -0.53 -1.38; Al -0.83 1.37 2.86; N 1.17 0.89 3.17; N -1.77 2.53 -1.67; N 1.21 -3.01 1.48; N -2.64 0.93 2.24"}, "moving_most_across_the_top": "Ti, 3.2 Å from the guest", "at_the_end": {"neighbours": {"Al": {"count": 6, "shortest_Å": 2.74, "mean_Å": 2.89}, "N": {"count": 5, "shortest_Å": 1.97, "mean_Å": 2.07}, "Ti": {"count": 3, "shortest_Å": 3.01, "mean_Å": 3.04}}, "charge_e": null, "moment_μB": 0.0, "cell's_moment_μB": 0.6}, "jump_Å": 2.21, "neighbours_left_behind": 8, "other_atoms_that_moved_over_1_Å": ["Ti 1.6", "Ti 1.1", "Al 1.0", "Ti 1.0"], "band": [[0.0, 0.0], [0.9, 1.61], [1.7, 2.15], [1.8, 2.15], [1.8, 2.03], [1.9, 1.83], [2.0, 2.28], [2.1, 2.16], [2.2, 1.55]], "other_bands'_tops_eV": ["2.34", "2.34", "2.40", "2.39 (unfinished)", "3.33 (unfinished)", "3.39 (unfinished)"], "moved_with_spin": false, "rise_in_the_cell's_pressure_from_start_to_top_GPa": -1.18}}, {"cell": 2, "solution_energy_eV": {"r²SCAN": 1.79, "PBEsol": 1.11, "RPBE": 1.79}, "barrier_eV": {"r²SCAN": 1.4, "PBEsol": 1.31, "RPBE": 1.16}, "top_over_the_element_eV": {"r²SCAN": 3.19, "PBEsol": 2.42, "RPBE": 2.95}, "end_over_start_eV": {"r²SCAN": -0.66, "PBEsol": -0.7, "RPBE": -0.73}, "log10_of_the_hop's_rate_per_s": {"100 °C": {"r²SCAN": -6.0, "PBEsol": -4.8, "RPBE": -2.8, "spread": 3.2}, "400 °C": {"r²SCAN": 2.7, "PBEsol": 3.3, "RPBE": 4.5, "spread": 1.8}}, "in_r²SCAN": {"start's_distance_from_the_void_Å": 0.6, "at_the_start": {"neighbours": {"Al": {"count": 3, "shortest_Å": 2.71, "mean_Å": 2.81}, "N": {"count": 7, "shortest_Å": 2.24, "mean_Å": 2.35}, "Ti": {"count": 6, "shortest_Å": 2.6, "mean_Å": 2.94}}, "charge_e": 1.52, "volume_Å³": 12.2, "moment_μB": 0.0, "cell's_moment_μB": 1.7, "atoms_near": "N -0.15 -1.13 -1.93; N 0.27 -2.15 0.73; N -0.72 1.86 -1.17; N 2.02 0.52 -0.99; N -2.24 -0.68 0.18; N -0.85 1.59 1.58; N 1.24 -0.18 2.21; Ti -1.25 -2.20 -0.56; Ti 1.74 -1.58 -1.17; Al -2.38 1.08 -0.71; Ti 2.65 0.20 0.84; Al -0.05 2.77 0.38; Al -0.08 -1.50 2.51; Ti 0.98 1.54 -2.36; N 1.87 2.42 1.05; Ti -2.56 0.61 1.98; Ti 0.90 1.78 2.67"}, "host_atoms_displaced_over_1_Å_at_the_start": {}, "rise_in_the_cell's_pressure_on_insertion_GPa": 1.1, "estimated_change_at_a_relaxed_volume_eV": {"solution_energy": -0.03, "barrier": -0.05}, "at_the_top": {"neighbours": {"Al": {"count": 3, "shortest_Å": 2.4, "mean_Å": 2.84}, "N": {"count": 5, "shortest_Å": 2.09, "mean_Å": 2.17}, "Ti": {"count": 6, "shortest_Å": 2.6, "mean_Å": 3.01}}, "charge_e": 1.47, "volume_Å³": 13.2, "moment_μB": 0.0, "cell's_moment_μB": 1.3, "atoms_near": "N -0.32 2.05 0.29; N -1.75 -0.35 -1.23; N 1.84 0.06 1.16; N 0.96 -1.89 -0.56; N -1.10 -0.76 1.78; Al 1.13 -1.68 1.29; Ti -2.27 1.12 0.59; Ti -0.51 -1.84 -1.95; Ti 1.45 2.07 1.44; Al -1.61 1.37 -2.06; Ti -2.67 -1.71 0.06; Al 0.66 2.93 -1.03; Ti 3.12 0.56 -0.44; N -0.05 2.22 -2.60; Ti 2.24 -1.03 -2.44; N 0.47 -0.89 -3.38"}, "moving_most_across_the_top": "Al, 2.4 Å from the guest", "at_the_end": {"neighbours": {"Al": {"count": 1, "shortest_Å": 2.9, "mean_Å": 2.9}, "N": {"count": 5, "shortest_Å": 2.0, "mean_Å": 2.1}, "Ti": {"count": 5, "shortest_Å": 2.66, "mean_Å": 3.01}}, "charge_e": 2.0, "volume_Å³": 12.3, "moment_μB": 0.0, "cell's_moment_μB": 0.5}, "jump_Å": 2.08, "neighbours_left_behind": 7, "other_atoms_that_moved_over_1_Å": ["Al 2.2", "Ti 1.3"], "band": [[0.0, 0.0], [0.1, 0.06], [0.1, 0.07], [0.0, 0.0], [0.3, 0.45], [0.9, 0.95], [1.5, 1.35], [1.9, 0.49], [2.0, 0.11], [2.1, -0.06], [2.1, -0.67]], "other_bands'_tops_eV": ["1.35", "1.53 (unfinished)", "1.68 (unfinished)", "1.81 (unfinished)", "1.87 (unfinished)"], "moved_with_spin": false, "rise_in_the_cell's_pressure_from_start_to_top_GPa": 0.67}}, {"cell": 2, "barrier_eV": {"PBEsol": 3.19, "RPBE": 2.73}, "end_over_start_eV": {"PBEsol": 1.89, "RPBE": 1.94}, "log10_of_the_hop's_rate_per_s": {"100 °C": {"r²SCAN": -31.8, "PBEsol": -30.2, "RPBE": -24.0, "spread": 7.8}, "400 °C": {"r²SCAN": -11.6, "PBEsol": -10.7, "RPBE": -7.3, "spread": 4.3}}, "in_r²SCAN": {"start's_distance_from_the_void_Å": 2.8, "at_the_start": {"neighbours": {"Al": {"count": 3, "shortest_Å": 2.72, "mean_Å": 2.88}, "N": {"count": 5, "shortest_Å": 2.13, "mean_Å": 2.2}, "Ti": {"count": 6, "shortest_Å": 2.79, "mean_Å": 3.08}}, "charge_e": 1.41, "volume_Å³": 15.0, "moment_μB": 0.0, "cell's_moment_μB": 1.4}, "host_atoms_displaced_over_1_Å_at_the_start": {"Al": 1, "N": 7, "Ti": 2}, "rise_in_the_cell's_pressure_on_insertion_GPa": 0.5, "estimated_change_at_a_relaxed_volume_eV": {"solution_energy": -0.01, "barrier": -0.24}, "at_the_top": {"neighbours": {"Al": {"count": 4, "shortest_Å": 2.69, "mean_Å": 3.01}, "N": {"count": 5, "shortest_Å": 2.04, "mean_Å": 2.29}, "Ti": {"count": 5, "shortest_Å": 2.54, "mean_Å": 3.32}}, "charge_e": 1.38, "volume_Å³": 15.7, "moment_μB": 0.0, "cell's_moment_μB": 0.4}, "moving_most_across_the_top": "Al, 3.3 Å from the guest", "at_the_end": {"neighbours": {"Al": {"count": 2, "shortest_Å": 2.73, "mean_Å": 2.94}, "N": {"count": 5, "shortest_Å": 2.07, "mean_Å": 2.3}, "Ti": {"count": 7, "shortest_Å": 2.56, "mean_Å": 3.15}}, "charge_e": 1.06, "volume_Å³": 18.1, "moment_μB": 0.0, "cell's_moment_μB": 0.3}, "jump_Å": 2.12, "neighbours_left_behind": 8, "other_atoms_that_moved_over_1_Å": ["Ti 1.9", "N 1.1"], "band": [[0.0, 0.0], [0.1, 0.33], [0.1, 0.5], [0.3, 1.36], [0.9, 2.94], [1.4, 3.21], [1.6, 3.35], [1.8, 3.17], [2.0, 3.1], [2.0, 2.57], [2.1, 2.24]], "other_bands'_tops_eV": ["3.79", "3.89", "3.41 (to no well)", "3.83 (unfinished)", "3.54 (unfinished)"], "moved_with_spin": false, "rise_in_the_cell's_pressure_from_start_to_top_GPa": 2.7}}, {"cell": 3, "solution_energy_eV": {"r²SCAN": -0.07, "PBEsol": -0.67, "RPBE": -0.04}, "barrier_eV": {"PBEsol": 2.24, "RPBE": 2.35}, "top_over_the_element_eV": {"PBEsol": 1.57, "RPBE": 2.3}, "end_over_start_eV": {"PBEsol": 0.06}, "log10_of_the_hop's_rate_per_s": {"100 °C": {"r²SCAN": -20.5, "PBEsol": -17.4, "RPBE": -18.8, "spread": 3.1}, "400 °C": {"r²SCAN": -5.4, "PBEsol": -3.6, "RPBE": -4.4, "spread": 1.8}}, "in_r²SCAN": {"start's_distance_from_the_void_Å": 2.0, "at_the_start": {"neighbours": {"N": {"count": 4, "shortest_Å": 2.05, "mean_Å": 2.27}, "Ti": {"count": 9, "shortest_Å": 2.66, "mean_Å": 3.04}}, "charge_e": 1.01, "volume_Å³": 16.9, "moment_μB": 0.0, "cell's_moment_μB": 1.2}, "host_atoms_displaced_over_1_Å_at_the_start": {"N": 1, "Ti": 1}, "rise_in_the_cell's_pressure_on_insertion_GPa": 0.84, "estimated_change_at_a_relaxed_volume_eV": {"solution_energy": -0.02, "barrier": -0.02}, "at_the_top": {"neighbours": {"Al": {"count": 1, "shortest_Å": 3.27, "mean_Å": 3.27}, "N": {"count": 4, "shortest_Å": 2.06, "mean_Å": 2.16}, "Ti": {"count": 7, "shortest_Å": 2.84, "mean_Å": 3.11}}, "charge_e": 1.43, "volume_Å³": 16.7, "moment_μB": 0.0, "cell's_moment_μB": 0.9}, "moving_most_across_the_top": "Ti, 3.0 Å from the guest", "at_the_end": {"neighbours": {"Al": {"count": 1, "shortest_Å": 2.74, "mean_Å": 2.74}, "N": {"count": 5, "shortest_Å": 1.95, "mean_Å": 2.09}, "Ti": {"count": 8, "shortest_Å": 2.77, "mean_Å": 3.24}}, "charge_e": 2.07, "volume_Å³": 11.9, "moment_μB": 0.0, "cell's_moment_μB": 0.1}, "jump_Å": 2.7, "neighbours_left_behind": 7, "other_atoms_that_moved_over_1_Å": ["Ti 2.8", "Ti 1.3"], "band": [[0.0, 0.0], [0.1, 0.21], [0.3, 0.86], [0.8, 1.73], [1.2, 2.48], [1.4, 1.62], [1.4, 1.58], [1.9, 2.01], [2.5, 1.32], [2.7, 0.76], [2.7, 0.51]], "other_bands'_tops_eV": ["2.70", "2.71", "2.71 (unfinished)", "3.21 (unfinished)", "4.26 (unfinished)"], "moved_with_spin": false, "rise_in_the_cell's_pressure_from_start_to_top_GPa": 0.36}}, {"cell": 3, "solution_energy_eV": {"r²SCAN": -1.07, "PBEsol": -1.72, "RPBE": -0.74}, "barrier_eV": {"r²SCAN": 3.0, "PBEsol": 3.12, "RPBE": 2.7}, "top_over_the_element_eV": {"r²SCAN": 1.93, "PBEsol": 1.39, "RPBE": 1.96}, "end_over_start_eV": {"r²SCAN": 2.92, "PBEsol": 3.05, "RPBE": 2.67}, "log10_of_the_hop's_rate_per_s": {"100 °C": {"r²SCAN": -27.6, "PBEsol": -29.2, "RPBE": -23.6, "spread": 5.6}, "400 °C": {"r²SCAN": -9.3, "PBEsol": -10.2, "RPBE": -7.1, "spread": 3.1}}, "in_r²SCAN": {"start's_distance_from_the_void_Å": 2.4, "at_the_start": {"neighbours": {"Al": {"count": 1, "shortest_Å": 3.01, "mean_Å": 3.01}, "N": {"count": 6, "shortest_Å": 1.93, "mean_Å": 2.14}, "Ti": {"count": 7, "shortest_Å": 2.64, "mean_Å": 3.07}}, "charge_e": 2.12, "volume_Å³": 10.6, "moment_μB": 0.0, "cell's_moment_μB": 0.2, "atoms_near": "N -1.04 0.38 1.58; N 1.70 -1.21 0.36; N -1.31 1.02 -1.30; N -1.08 -1.74 -0.54; N 1.11 1.68 0.78; N 1.61 0.76 -1.62; Ti 0.15 2.45 -0.97; Ti 0.29 -2.63 0.54; Ti 2.85 0.42 0.13; Ti -2.45 -0.65 -1.47; Al -0.02 1.84 2.39; N 0.33 -2.14 2.50; Ti -3.00 0.05 1.51; Ti -0.70 1.02 -3.18; Al -0.80 -0.80 3.23; Ti 2.29 -1.48 2.31"}, "host_atoms_displaced_over_1_Å_at_the_start": {"Ti": 2}, "rise_in_the_cell's_pressure_on_insertion_GPa": -0.45, "estimated_change_at_a_relaxed_volume_eV": {"solution_energy": 0.0, "barrier": -0.02}, "at_the_top": {"neighbours": {"Al": {"count": 2, "shortest_Å": 2.77, "mean_Å": 2.98}, "N": {"count": 4, "shortest_Å": 2.07, "mean_Å": 2.24}, "Ti": {"count": 8, "shortest_Å": 2.53, "mean_Å": 3.06}}, "charge_e": 1.3, "volume_Å³": 14.5, "moment_μB": 0.1, "cell's_moment_μB": 1.7, "atoms_near": "N 0.96 -0.01 1.83; N -1.87 -0.83 0.39; N 0.95 1.93 -0.25; Ti -1.02 -0.43 2.27; Ti 1.69 0.70 -1.82; N 2.16 -1.13 -1.07; Al 0.87 -2.50 -0.84; Ti 2.54 -1.04 0.97; N -0.39 -2.03 -2.12; N 0.09 0.99 -2.87; Ti 1.61 1.94 1.75; N -2.09 2.25 0.01; Al -1.11 -0.48 -2.95; Ti -3.14 0.59 -0.21; Ti -1.84 -2.55 -0.84; N -2.52 0.44 -2.13; Ti -1.49 2.33 -1.87; N -1.84 1.12 2.87; Ti -0.64 3.50 0.48"}, "moving_most_across_the_top": "the guest", "at_the_end": {"neighbours": {"Al": {"count": 2, "shortest_Å": 2.63, "mean_Å": 2.88}, "N": {"count": 5, "shortest_Å": 2.07, "mean_Å": 2.3}, "Ti": {"count": 7, "shortest_Å": 2.55, "mean_Å": 3.02}}, "charge_e": 1.13, "volume_Å³": 15.5, "moment_μB": 0.0, "cell's_moment_μB": 0.3}, "jump_Å": 2.23, "neighbours_left_behind": 7, "other_atoms_that_moved_over_1_Å": ["Ti 1.3", "Ti 1.2"], "band": [[0.0, 0.0], [0.1, 0.18], [0.1, 0.37], [0.2, 0.53], [0.2, 0.59], [0.3, 0.65], [0.8, 1.59], [1.3, 2.42], [1.6, 2.55], [2.0, 3.06], [2.2, 3.0]], "other_bands'_tops_eV": ["3.89 (unfinished)", "4.16 (unfinished)", "4.17 (unfinished)"], "moved_with_spin": false, "rise_in_the_cell's_pressure_from_start_to_top_GPa": 1.41}}], "run_times": ["a search for paths on the learned potential PET-MAD-S 1.6 (121 atoms): 3,468 s on 16 vCPUs (AMD EPYC).", "r²SCAN relaxations and elastic bands in our DFT code, for a guest in a void, 21 runs (121 atoms): 30 to 104 s each on one H100.", "searches for saddles and their ends with a learned potential, and not DFT, 10 runs (121 atoms): 31 to 147 s each on one shared H100.", "a search for paths on the learned potential PET-MAD-S 1.6, 2 runs (121 atoms): 1,636 to 2,893 s each on 4 vCPUs (AMD EPYC).", "searches for lower electronic states, and single points in r²SCAN, PBEsol and RPBE, in our DFT code, 8 runs (120 to 121 atoms): 38 to 191 s each on one H100.", "r²SCAN relaxation of an element's crystal in our DFT code (1 atoms): 9 s on 8 vCPUs (AMD EPYC).", "PBEsol relaxation of an element's crystal in our DFT code (1 atoms): 7 s on 8 vCPUs (AMD EPYC).", "RPBE relaxation of an element's crystal in our DFT code (1 atoms): 6 s on 8 vCPUs (AMD EPYC).", "searches for lower electronic states, and single points in r²SCAN, PBEsol and RPBE, in our DFT code, 2 runs (120 atoms): 34 to 71 s each on one H200."]}